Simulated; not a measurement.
{"material": "amorphous Hf₀.₈Al₀.₂O₁.₉ on Si₃Ge", "family": "amorphous insulators on silicon, germanium and other cubic channels", "design": {"channel": "Si3Ge", "host": "Hf", "guest": "Al", "share": 0.2, "nitrogen": 0}, "what": "one periodic stack of amorphous Hf₀.₈Al₀.₂O₁.₉ and Si₃Ge(001), with two interfaces", "formula": "Al8Hf32Ge24O92Si64", "method": "A stack is periodic, with two abrupt interfaces on Si₃Ge(001), and has no native oxide, interlayer, hydrogen or fixed charge. The insulator has just enough extra anions to take the electrons of the faces' cut bonds. The channel is an unstrained, ordered cell of eight atoms, and not a random alloy. The insulator was melted and quenched between the faces by the learned potential PET-MAD, with every mass set to 25 u, under restraints that keep the channel whole, its back bonds free of anions, the anions apart and the film unpolarised. Then r²SCAN relaxed it for up to about eight steps at one k-point, with the channel's inner planes held, and lined up the two sides by the potentials at their atoms. The insulator's edges are medians over 6 cells of the glass alone, which PET-MAD quenched and r²SCAN relaxed. They are from PBE0 with 1/ε∞ of exact exchange, in one snapshot of PET-MAD's zero-point and 300 K vibrations. The channel's edges are HSE06's at r²SCAN's lattice, with the valence edge raised as spin–orbit coupling raises r²SCAN's. The code is our DFT code, but for the channel's lattice and spin–orbit shift and the glass's ε∞, which are VASP's.", "check_against_measurements": {"summary": "This method failed its check, against internal photoemission from one group on 12 channels and photoemission from seven groups on silicon. Between channels, a change in the insulator's conduction edge over the channel's valence edge was 0.68 eV off (root mean square), where 0.5 was allowed and predicting no change gives 0.70. A change of insulator was 0.69 eV off for electrons, against 0.64, and 0.87 for holes, against 0.92. Without silica, both were about twice as far off as predicting no change. Against internal photoemission, the conduction edges of insulators other than silica lay 0.5 eV too low on silicon, on average, and 0.5 eV too high on germanium. Barriers for holes were 0.7 eV too high on average, and Al₂O₃'s and HfO₂'s on silicon 0.9 to 2.3 eV too high. Nine of the alloy channels weren't compared, SiGe among them. The channel's gap, which the barrier for electrons subtracts, is unchecked, as are the density, the permittivity and the bonds.", "properties": {}}, "caveats": ["The potential feels no long-range field, and it sets where the ions near the interface end up, and so the interface's dipole. Melting eight pairs again in r²SCAN moved their mean barriers by up to 0.7 eV, and the standard errors leave that out.", "A stack has a gap if r²SCAN gives it over 0.3 eV at its one k-point. The others are averaged in, and the mean is unsound if they are the majority.", "By our own rule, a cell is partly crystallised if its cations' strongest Bragg peak is over half a perfect crystal's. Glassy ones have 0.15 to 0.4 of it, and some lie between.", "The hybrid's gaps of these glasses can miss those of real films by about 2 eV either way. Silica's is 9.9 eV against a measured 8.9 (Afanas'ev and Stesmans, 2000)."], "against_photoemission": "This very pair wasn't compared. In the check's HfO₂ on Si, the insulator's conduction edge over the channel's valence edge is 0.65 eV below the median of 3 series of measurements (whose values span 0.1 eV), and the barrier for holes is 1.12 eV above the median of 6 series of measurements (whose values span 0.6 eV). In the check's Hf₀.₉Si₀.₁O₂ on Si, the insulator's conduction edge over the channel's valence edge is 0.25 eV below one group's measured value, and the barrier for holes is 0.63 eV above one group's measured value. This design may miss by another amount.", "this_stack": {"electron_barrier_ev": 1.653, "hole_barrier_ev": 3.822, "r2scan_gap_at_one_k_point_ev": 1.153}, "mean_of_all_stacks": {"electron_barrier_ev": 1.538, "hole_barrier_ev": 3.936, "percent_with_a_gap": 100.0}, "partly_crystallised": false, "strongest_bragg_peak_of_the_cations": 0.325, "mean_atom_of_the_channel_faces": {"bonds_to_insulator_anions": 2.0, "bonds_to_insulator_cations": 0.0, "bonds_along_the_face": 0.0, "share_with_under_four_bonds": 0.0}, "largest_force_left_ev_angstrom": 0.094, "quench_ps": 13.8, "structure_from_learned_potential": {"lattice_angstrom": [[10.99, 0.0, 0.0], [0.0, 10.99, 0.0], [0.0, 0.0, 31.009]], "sites_fractional": [["Si", 0.0169, 0.0152, 0.4484], ["Si", 0.2258, 0.2146, 0.4419], ["Si", 0.9786, 0.4738, 0.451], ["Si", 0.2813, 0.7716, 0.4453], ["Si", 0.4686, 0.9893, 0.4419], ["Si", 0.7664, 0.2743, 0.4475], ["Si", 0.5217, 0.5262, 0.4405], ["Si", 0.7304, 0.7243, 0.4442], ["Ge", 0.1187, 0.3698, 0.4034], ["Si", 0.3661, 0.1203, 0.3948], ["Ge", 0.122, 0.8695, 0.4035], ["Si", 0.3789, 0.6322, 0.3986], ["Ge", 0.6247, 0.3726, 0.399], ["Si", 0.877, 0.1281, 0.4041], ["Ge", 0.6225, 0.8754, 0.4028], ["Si", 0.8793, 0.6201, 0.403], ["Si", 0.9967, 0.2483, 0.3558], ["Ge", 0.2423, 0.992, 0.353], ["Si", 0.9988, 0.7462, 0.3569], ["Ge", 0.2485, 0.4994, 0.357], ["Si", 0.4977, 0.2479, 0.3544], ["Ge", 0.7513, 0.0029, 0.3574], ["Si", 0.5023, 0.7528, 0.3542], ["Ge", 0.7535, 0.5014, 0.3546], ["Si", 0.1236, 0.1264, 0.3101], ["Si", 0.3764, 0.3736, 0.3101], ["Si", 0.1236, 0.6264, 0.3101], ["Si", 0.3764, 0.8736, 0.3101], ["Si", 0.6236, 0.1264, 0.3101], ["Si", 0.8764, 0.3736, 0.3101], ["Si", 0.6236, 0.6264, 0.3101], ["Si", 0.8764, 0.8736, 0.3101], ["Si", 0.9986, 0.0014, 0.2668], ["Si", 0.2514, 0.2486, 0.2668], ["Si", 0.9986, 0.5014, 0.2668], ["Si", 0.2514, 0.7486, 0.2668], ["Si", 0.4986, 0.0014, 0.2668], ["Si", 0.7514, 0.2486, 0.2668], ["Si", 0.4986, 0.5014, 0.2668], ["Si", 0.7514, 0.7486, 0.2668], ["Ge", 0.1236, 0.3736, 0.2225], ["Si", 0.3764, 0.1264, 0.2225], ["Ge", 0.1236, 0.8736, 0.2225], ["Si", 0.3764, 0.6264, 0.2225], ["Ge", 0.6236, 0.3736, 0.2225], ["Si", 0.8764, 0.1264, 0.2225], ["Ge", 0.6236, 0.8736, 0.2225], ["Si", 0.8764, 0.6264, 0.2225], ["Si", 0.9986, 0.2486, 0.1772], ["Ge", 0.2514, 0.0014, 0.1772], ["Si", 0.9986, 0.7486, 0.1772], ["Ge", 0.2514, 0.5014, 0.1772], ["Si", 0.4986, 0.2486, 0.1772], ["Ge", 0.7514, 0.0014, 0.1772], ["Si", 0.4986, 0.7486, 0.1772], ["Ge", 0.7514, 0.5014, 0.1772], ["Si", 0.1236, 0.1264, 0.1329], ["Si", 0.3764, 0.3736, 0.1329], ["Si", 0.1236, 0.6264, 0.1329], ["Si", 0.3764, 0.8736, 0.1329], ["Si", 0.6236, 0.1264, 0.1329], ["Si", 0.8764, 0.3736, 0.1329], ["Si", 0.6236, 0.6264, 0.1329], ["Si", 0.8764, 0.8736, 0.1329], ["Si", 0.0002, 0.0, 0.0882], ["Si", 0.2517, 0.2484, 0.0883], ["Si", 0.0091, 0.4925, 0.0907], ["Si", 0.2512, 0.7505, 0.0893], ["Si", 0.5044, 0.9944, 0.0907], ["Si", 0.7478, 0.2512, 0.0911], ["Si", 0.497, 0.5051, 0.0871], ["Si", 0.7521, 0.7472, 0.088], ["Ge", 0.1294, 0.371, 0.0409], ["Si", 0.3839, 0.1214, 0.0488], ["Ge", 0.1258, 0.8711, 0.0431], ["Si", 0.3749, 0.6363, 0.0424], ["Ge", 0.6225, 0.3714, 0.0451], ["Si", 0.8725, 0.13, 0.048], ["Ge", 0.6215, 0.8702, 0.0426], ["Si", 0.8882, 0.6188, 0.0495], ["Si", 0.9791, 0.2583, 0.0017], ["Ge", 0.2789, 0.9867, 0.9992], ["Si", 0.0197, 0.7207, 0.0028], ["Ge", 0.2395, 0.5239, 0.9938], ["Si", 0.5148, 0.226, 0.0031], ["Ge", 0.7294, 0.0267, 0.001], ["Si", 0.4807, 0.771, 0.9949], ["Ge", 0.784, 0.4737, 0.0049], ["O", 0.0446, 0.5197, 0.4958], ["O", 0.2688, 0.8077, 0.8844], ["O", 0.3068, 0.2605, 0.4827], ["Hf", 0.1031, 0.8314, 0.606], ["O", 0.1218, 0.313, 0.783], ["O", 0.9446, 0.3702, 0.72], ["O", 0.5102, 0.2519, 0.552], ["O", 0.7026, 0.1784, 0.5882], ["Hf", 0.8748, 0.6469, 0.8454], ["O", 0.806, 0.8652, 0.7461], ["O", 0.5294, 0.4481, 0.8992], ["O", 0.4767, 0.2848, 0.6543], ["Hf", 0.3732, 0.9718, 0.8994], ["O", 0.7821, 0.9887, 0.9495], ["Hf", 0.6011, 0.3201, 0.6103], ["O", 0.1247, 0.1163, 0.4592], ["O", 0.1418, 0.9669, 0.6521], ["O", 0.1185, 0.6306, 0.9808], ["O", 0.0056, 0.7472, 0.6742], ["O", 0.9611, 0.0703, 0.7955], ["O", 0.2225, 0.227, 0.6784], ["O", 0.2505, 0.5736, 0.8319], ["O", 0.9783, 0.162, 0.6344], ["O", 0.7145, 0.2963, 0.7333], ["O", 0.2028, 0.2988, 0.9005], ["Hf", 0.784, 0.4371, 0.6964], ["O", 0.8242, 0.6106, 0.7359], ["Hf", 0.6238, 0.0869, 0.538], ["O", 0.4307, 0.2785, 0.9655], ["O", 0.3443, 0.7815, 0.7299], ["O", 0.7485, 0.0143, 0.6616], ["Hf", 0.8808, 0.2177, 0.7573], ["O", 0.9439, 0.8089, 0.8071], ["O", 0.391, 0.879, 0.9727], ["O", 0.6266, 0.6218, 0.4551], ["O", 0.2091, 0.0326, 0.8673], ["O", 0.5712, 0.8419, 0.7655], ["O", 0.7433, 0.541, 0.9572], ["Hf", 0.4105, 0.8851, 0.603], ["Hf", 0.6283, 0.59, 0.9124], ["O", 0.8337, 0.3119, 0.8061], ["Al", 0.8424, 0.9565, 0.7937], ["O", 0.6199, 0.5272, 0.6936], ["O", 0.7823, 0.7683, 0.4898], ["Al", 0.0954, 0.1154, 0.6677], ["O", 0.1986, 0.8992, 0.7981], ["O", 0.2787, 0.4622, 0.7333], ["O", 0.4799, 0.5733, 0.7534], ["Hf", 0.1474, 0.6226, 0.5336], ["O", 0.0103, 0.2613, 0.8678], ["Hf", 0.1905, 0.8399, 0.7012], ["O", 0.7439, 0.7515, 0.8865], ["O", 0.9923, 0.5006, 0.8426], ["Hf", 0.8419, 0.069, 0.6119], ["O", 0.3371, 0.3452, 0.8389], ["Hf", 0.452, 0.4419, 0.7063], ["O", 0.6815, 0.2342, 0.489], ["O", 0.8865, 0.36, 0.9819], ["Hf", 0.1377, 0.0588, 0.7709], ["Hf", 0.6845, 0.6667, 0.6278], ["O", 0.7305, 0.9616, 0.8365], ["O", 0.3705, 0.522, 0.6525], ["Hf", 0.4823, 0.2816, 0.4913], ["O", 0.3867, 0.7499, 0.8074], ["Hf", 0.1098, 0.8696, 0.8554], ["O", 0.9601, 0.9557, 0.4906], ["Hf", 0.9552, 0.7518, 0.7402], ["O", 0.5094, 0.0801, 0.4819], ["Al", 0.4375, 0.5746, 0.6027], ["O", 0.0493, 0.9168, 0.7339], ["O", 0.7772, 0.0008, 0.5478], ["Hf", 0.6714, 0.9447, 0.7125], ["Hf", 0.3918, 0.1421, 0.6898], ["O", 0.9954, 0.9797, 0.8912], ["Al", 0.9915, 0.601, 0.6499], ["O", 0.1085, 0.4978, 0.6692], ["O", 0.9348, 0.7915, 0.969], ["O", 0.5232, 0.0559, 0.7297], ["O", 0.558, 0.9501, 0.9017], ["O", 0.0481, 0.1613, 0.7219], ["Hf", 0.6426, 0.6714, 0.7448], ["O", 0.2553, 0.0494, 0.9461], ["O", 0.0817, 0.6269, 0.6031], ["Hf", 0.3888, 0.921, 0.7742], ["O", 0.5827, 0.5051, 0.5989], ["O", 0.7459, 0.0823, 0.7577], ["Hf", 0.8473, 0.3461, 0.8659], ["O", 0.2523, 0.8729, 0.5746], ["O", 0.7713, 0.7498, 0.5846], ["O", 0.2405, 0.7418, 0.6476], ["O", 0.311, 0.1133, 0.7903], ["O", 0.4356, 0.1546, 0.8813], ["O", 0.7437, 0.3407, 0.646], ["Hf", 0.8692, 0.8645, 0.9174], ["Al", 0.2224, 0.5797, 0.6351], ["Hf", 0.5993, 0.8159, 0.8399], ["O", 0.3015, 0.4954, 0.9423], ["O", 0.4774, 0.459, 0.4848], ["O", 0.2725, 0.0066, 0.7225], ["O", 0.0336, 0.1727, 0.9644], ["Al", 0.3984, 0.204, 0.8252], ["O", 0.7687, 0.5139, 0.8717], ["Al", 0.3466, 0.6855, 0.8579], ["O", 0.5, 0.722, 0.6097], ["Hf", 0.8749, 0.848, 0.5363], ["O", 0.245, 0.6979, 0.4889], ["O", 0.705, 0.6863, 0.8074], ["Hf", 0.6195, 0.0964, 0.8668], ["Hf", 0.1297, 0.3555, 0.7179], ["O", 0.6145, 0.1324, 0.9835], ["O", 0.8377, 0.5663, 0.6479], ["O", 0.1302, 0.6848, 0.7453], ["O", 0.4644, 0.277, 0.7352], ["Hf", 0.1485, 0.3895, 0.8415], ["O", 0.5459, 0.691, 0.9594], ["O", 0.7346, 0.2182, 0.8868], ["Hf", 0.1066, 0.1436, 0.9071], ["O", 0.9912, 0.7412, 0.8832], ["O", 0.2913, 0.5703, 0.5779], ["O", 0.9512, 0.9278, 0.5947], ["Al", 0.6013, 0.1929, 0.7556], ["O", 0.5008, 0.6916, 0.8744], ["O", 0.6561, 0.7706, 0.6847], ["Hf", 0.2974, 0.6294, 0.7678], ["O", 0.3753, 0.8823, 0.4591], ["O", 0.4624, 0.9539, 0.8331], ["O", 0.8685, 0.3764, 0.463], ["O", 0.4218, 0.0096, 0.6487], ["O", 0.518, 0.9662, 0.5635], ["O", 0.558, 0.1868, 0.8109], ["Hf", 0.3816, 0.3556, 0.9111], ["O", 0.0418, 0.7646, 0.5428]]}, "structure_after_r2scan": {"lattice_angstrom": [[10.99, 0.0, 0.0], [0.0, 10.99, 0.0], [0.0, 0.0, 31.009]], "sites_fractional": [["Si", 0.0187, 0.0217, 0.4461], ["Si", 0.2277, 0.2176, 0.4403], ["Si", 0.9775, 0.4775, 0.4483], ["Si", 0.283, 0.7758, 0.4437], ["Si", 0.4683, 0.9928, 0.4402], ["Si", 0.7681, 0.2776, 0.4455], ["Si", 0.5225, 0.5309, 0.4398], ["Si", 0.7308, 0.728, 0.4425], ["Ge", 0.1203, 0.3732, 0.4028], ["Si", 0.3658, 0.122, 0.3935], ["Ge", 0.1214, 0.8714, 0.4034], ["Si", 0.3799, 0.635, 0.3981], ["Ge", 0.6223, 0.3737, 0.3988], ["Si", 0.8776, 0.1316, 0.4029], ["Ge", 0.6231, 0.8793, 0.4024], ["Si", 0.8791, 0.6241, 0.4021], ["Si", 0.9984, 0.2504, 0.3551], ["Ge", 0.2422, 0.9919, 0.3523], ["Si", 0.9997, 0.7477, 0.356], ["Ge", 0.2503, 0.5015, 0.3563], ["Si", 0.4977, 0.248, 0.3537], ["Ge", 0.7529, 0.0047, 0.3564], ["Si", 0.5037, 0.7547, 0.3537], ["Ge", 0.7542, 0.5031, 0.3543], ["Si", 0.1236, 0.1264, 0.3101], ["Si", 0.3764, 0.3736, 0.3101], ["Si", 0.1236, 0.6264, 0.3101], ["Si", 0.3764, 0.8736, 0.3101], ["Si", 0.6236, 0.1264, 0.3101], ["Si", 0.8764, 0.3736, 0.3101], ["Si", 0.6236, 0.6264, 0.3101], ["Si", 0.8764, 0.8736, 0.3101], ["Si", 0.9986, 0.0014, 0.2668], ["Si", 0.2514, 0.2486, 0.2668], ["Si", 0.9986, 0.5014, 0.2668], ["Si", 0.2514, 0.7486, 0.2668], ["Si", 0.4986, 0.0014, 0.2668], ["Si", 0.7514, 0.2486, 0.2668], ["Si", 0.4986, 0.5014, 0.2668], ["Si", 0.7514, 0.7486, 0.2668], ["Ge", 0.1236, 0.3736, 0.2225], ["Si", 0.3764, 0.1264, 0.2225], ["Ge", 0.1236, 0.8736, 0.2225], ["Si", 0.3764, 0.6264, 0.2225], ["Ge", 0.6236, 0.3736, 0.2225], ["Si", 0.8764, 0.1264, 0.2225], ["Ge", 0.6236, 0.8736, 0.2225], ["Si", 0.8764, 0.6264, 0.2225], ["Si", 0.9986, 0.2486, 0.1772], ["Ge", 0.2514, 0.0014, 0.1772], ["Si", 0.9986, 0.7486, 0.1772], ["Ge", 0.2514, 0.5014, 0.1772], ["Si", 0.4986, 0.2486, 0.1772], ["Ge", 0.7514, 0.0014, 0.1772], ["Si", 0.4986, 0.7486, 0.1772], ["Ge", 0.7514, 0.5014, 0.1772], ["Si", 0.1236, 0.1264, 0.1329], ["Si", 0.3764, 0.3736, 0.1329], ["Si", 0.1236, 0.6264, 0.1329], ["Si", 0.3764, 0.8736, 0.1329], ["Si", 0.6236, 0.1264, 0.1329], ["Si", 0.8764, 0.3736, 0.1329], ["Si", 0.6236, 0.6264, 0.1329], ["Si", 0.8764, 0.8736, 0.1329], ["Si", 0.9997, 0.0005, 0.0883], ["Si", 0.2511, 0.2487, 0.0884], ["Si", 0.0074, 0.4938, 0.0904], ["Si", 0.2496, 0.752, 0.089], ["Si", 0.5034, 0.995, 0.0902], ["Si", 0.7466, 0.2518, 0.0908], ["Si", 0.4968, 0.505, 0.0875], ["Si", 0.7509, 0.7481, 0.0882], ["Ge", 0.1279, 0.3706, 0.0409], ["Si", 0.382, 0.1224, 0.048], ["Ge", 0.1234, 0.8736, 0.0419], ["Si", 0.3743, 0.6359, 0.0427], ["Ge", 0.6205, 0.3729, 0.0443], ["Si", 0.8722, 0.1299, 0.0478], ["Ge", 0.6215, 0.8699, 0.0418], ["Si", 0.8848, 0.6201, 0.049], ["Si", 0.9761, 0.2605, 0.002], ["Ge", 0.2777, 0.9875, 0.9989], ["Si", 0.0175, 0.7205, 0.0028], ["Ge", 0.2362, 0.5248, 0.9957], ["Si", 0.5148, 0.2252, 0.0027], ["Ge", 0.7295, 0.027, 0.0015], ["Si", 0.4775, 0.7711, 0.9954], ["Ge", 0.7813, 0.4757, 0.0046], ["O", 0.042, 0.5249, 0.4934], ["O", 0.2647, 0.8129, 0.8816], ["O", 0.3102, 0.2665, 0.4803], ["Hf", 0.1042, 0.8391, 0.6022], ["O", 0.1153, 0.3101, 0.7803], ["O", 0.9417, 0.3754, 0.7174], ["O", 0.5134, 0.2617, 0.5486], ["O", 0.6911, 0.1751, 0.5901], ["Hf", 0.8698, 0.6494, 0.8438], ["O", 0.8017, 0.8685, 0.7444], ["O", 0.5203, 0.4544, 0.8977], ["O", 0.4725, 0.2917, 0.6515], ["Hf", 0.3671, 0.977, 0.8975], ["O", 0.7801, 0.9855, 0.9496], ["Hf", 0.5963, 0.3257, 0.6074], ["O", 0.1274, 0.1198, 0.4584], ["O", 0.1398, 0.9739, 0.6495], ["O", 0.1161, 0.6298, 0.9808], ["O", 0.0034, 0.7521, 0.6731], ["O", 0.9577, 0.0746, 0.793], ["O", 0.2192, 0.2331, 0.6757], ["O", 0.2463, 0.5803, 0.8298], ["O", 0.9749, 0.1686, 0.6313], ["O", 0.7129, 0.2985, 0.7297], ["O", 0.1994, 0.2985, 0.898], ["Hf", 0.7812, 0.4415, 0.6932], ["O", 0.8215, 0.615, 0.7334], ["Hf", 0.6256, 0.0951, 0.5354], ["O", 0.4342, 0.2749, 0.9633], ["O", 0.3368, 0.7869, 0.7284], ["O", 0.7536, 0.0145, 0.6606], ["Hf", 0.8782, 0.2224, 0.7547], ["O", 0.9407, 0.8158, 0.8054], ["O", 0.3869, 0.8786, 0.9735], ["O", 0.6288, 0.6246, 0.4543], ["O", 0.2032, 0.037, 0.8652], ["O", 0.5663, 0.846, 0.7625], ["O", 0.7353, 0.5381, 0.9561], ["Hf", 0.4125, 0.894, 0.5994], ["Hf", 0.6232, 0.5933, 0.9116], ["O", 0.8291, 0.3156, 0.8036], ["Al", 0.8385, 0.9613, 0.7916], ["O", 0.617, 0.5303, 0.6924], ["O", 0.7831, 0.7743, 0.488], ["Al", 0.0923, 0.1221, 0.6644], ["O", 0.1947, 0.9062, 0.7959], ["O", 0.2739, 0.4669, 0.7313], ["O", 0.4747, 0.5808, 0.7505], ["Hf", 0.1444, 0.6272, 0.5309], ["O", 0.0045, 0.2639, 0.8663], ["Hf", 0.186, 0.8463, 0.6985], ["O", 0.7402, 0.7537, 0.8846], ["O", 0.9884, 0.5029, 0.84], ["Hf", 0.84, 0.0729, 0.6098], ["O", 0.3294, 0.3503, 0.8359], ["Hf", 0.4475, 0.4489, 0.7039], ["O", 0.6864, 0.2368, 0.4878], ["O", 0.8839, 0.3623, 0.9819], ["Hf", 0.1344, 0.0665, 0.7681], ["Hf", 0.6821, 0.6737, 0.6249], ["O", 0.7242, 0.9645, 0.8336], ["O", 0.3674, 0.5308, 0.6503], ["Hf", 0.4855, 0.2892, 0.4876], ["O", 0.3852, 0.7549, 0.8057], ["Hf", 0.1044, 0.8741, 0.8532], ["O", 0.961, 0.964, 0.4888], ["Hf", 0.9525, 0.7566, 0.7382], ["O", 0.5115, 0.0864, 0.4791], ["Al", 0.435, 0.5825, 0.6003], ["O", 0.0456, 0.9218, 0.7316], ["O", 0.78, 0.0119, 0.5454], ["Hf", 0.6691, 0.9495, 0.7106], ["Hf", 0.3894, 0.1482, 0.687], ["O", 0.9911, 0.9815, 0.8905], ["Al", 0.9884, 0.6082, 0.6473], ["O", 0.1058, 0.5037, 0.6661], ["O", 0.9335, 0.7873, 0.9673], ["O", 0.5221, 0.0634, 0.7263], ["O", 0.5508, 0.9574, 0.9009], ["O", 0.0436, 0.1646, 0.7183], ["Hf", 0.6394, 0.6761, 0.7419], ["O", 0.2508, 0.0487, 0.9449], ["O", 0.0781, 0.6354, 0.6005], ["Hf", 0.3837, 0.9265, 0.7725], ["O", 0.5797, 0.5126, 0.5971], ["O", 0.7429, 0.0864, 0.7558], ["Hf", 0.8418, 0.3487, 0.8636], ["O", 0.2538, 0.8841, 0.5721], ["O", 0.7686, 0.7599, 0.583], ["O", 0.2358, 0.748, 0.6451], ["O", 0.3098, 0.1172, 0.7879], ["O", 0.4293, 0.1595, 0.8782], ["O", 0.7415, 0.3502, 0.6419], ["Hf", 0.8668, 0.864, 0.9169], ["Al", 0.219, 0.5862, 0.6322], ["Hf", 0.5944, 0.8174, 0.8368], ["O", 0.2946, 0.4888, 0.9441], ["O", 0.4755, 0.467, 0.4844], ["O", 0.2696, 0.0126, 0.7199], ["O", 0.0311, 0.1777, 0.9636], ["Al", 0.3947, 0.211, 0.8226], ["O", 0.7648, 0.5169, 0.8701], ["Al", 0.3433, 0.6904, 0.8559], ["O", 0.4971, 0.7301, 0.6076], ["Hf", 0.8761, 0.8577, 0.5332], ["O", 0.2447, 0.7017, 0.4873], ["O", 0.7003, 0.6889, 0.8048], ["Hf", 0.6128, 0.0984, 0.8641], ["Hf", 0.126, 0.3603, 0.7149], ["O", 0.6162, 0.1329, 0.9836], ["O", 0.8345, 0.5734, 0.6453], ["O", 0.1247, 0.6873, 0.745], ["O", 0.4626, 0.2837, 0.7324], ["Hf", 0.1426, 0.3883, 0.8398], ["O", 0.5405, 0.6936, 0.9583], ["O", 0.7293, 0.2207, 0.8832], ["Hf", 0.1006, 0.1453, 0.9063], ["O", 0.9882, 0.7432, 0.8807], ["O", 0.2887, 0.577, 0.5757], ["O", 0.9508, 0.9332, 0.5926], ["Al", 0.5987, 0.1982, 0.753], ["O", 0.4971, 0.6964, 0.8727], ["O", 0.6533, 0.7753, 0.6823], ["Hf", 0.2932, 0.6338, 0.7663], ["O", 0.3753, 0.8869, 0.4585], ["O", 0.4616, 0.9587, 0.8307], ["O", 0.8685, 0.3803, 0.4613], ["O", 0.4216, 0.0176, 0.6454], ["O", 0.5204, 0.9701, 0.5595], ["O", 0.5538, 0.1925, 0.8082], ["Hf", 0.3774, 0.3562, 0.9111], ["O", 0.0423, 0.772, 0.5397]]}, "definitions": "The barrier for holes is the channel's valence edge less the insulator's, and that for electrons is the insulator's conduction edge less the channel's. By our own rule, the glass's valence edge passes over one filled level for every 20 anions, which in oxides usually puts it 0.2 to 0.7 eV under the highest, and with nitrogen can put it further. Its conduction edge passes over up to as many empty levels that are spread over fewer than ten atoms.", "run_times": ["r²SCAN and HSE06 on the channel's crystal in our DFT code (8 atoms): 120 s on 16 vCPUs (Intel Xeon).", "melt, quench and vibrations of the glass with PET-MAD, 6 runs (116 atoms): 1,861 to 2,797 s each on 4 vCPUs (AMD EPYC).", "r²SCAN relaxation of the glass in our DFT code, 6 runs (116 atoms): 190 to 754 s each on 16 vCPUs (AMD EPYC, Intel Xeon).", "levels of the glass in our DFT code, once with HSE06 and twice with dielectric-dependent PBE0, 6 runs (116 atoms): 586 to 992 s each on 16 vCPUs (AMD EPYC, Intel Xeon).", "melt and quench of the insulator on the channel with PET-MAD, 10 runs (220 atoms): 552 to 1,518 s each on 16 vCPUs (AMD EPYC, Intel Xeon).", "r²SCAN relaxation of the stack in our DFT code, 10 runs (220 atoms): 154 to 469 s each on 16 vCPUs (AMD EPYC, Intel Xeon)."]}